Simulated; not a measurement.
{"formula": "PbC12N4H10Cl2", "space_group": "P-1", "property": "orbital make-up of the electronic states", "method": {"name": "r²SCAN+rVV10, with Löwdin's projections of the states", "program": "our DFT code", "known_error": "In our tests on 61 crystals, our DFT code and VASP agreed within 0.05 eV on a centre and 1 point on a share nine times in ten, but another choice of orbitals often changes a share by 10 to 60% of itself, and typically moves a centre by 0.1 eV, or by 0.3 for an early metal's d and 0.7 for a metal's p."}, "notes": ["Our DFT code projects the states on free atoms' orbitals, made orthogonal by Löwdin's method, and our own script averages over energy, so counts and shares are approximate.", "A shell's centre is the mean energy of the middle 80% of its filled states, over all its element's atoms, and its marks are the means around their 10% and 90% points. Its count includes its share of the bonds, so a formally empty shell has one too.", "Energies are from the valence-band top, and states are counted down to −12 eV, or −17 for Pb 6s. A shell may have gaps between its marks, so its centre is a mean and needn't be a level. Weight in a distant band can pull a mark far out, and the centre too.", "The shares of the highest filled and the lowest empty state are means over any states that are degenerate with them. Those within 0.3 eV can differ, since a flatter band nearby can outweigh that state.", "The rest of the states lies in shells that aren't named, such as most elements' outer s, or in no orbital, as between the atoms.", "These states are calculated without spin–orbit coupling, which would split Pb 6p.", "The remaining notes are on the crystal's structure and ground state.", "Without spin–orbit coupling, the gap in r²SCAN+rVV10 of a halide of Tl or Pb is typically about 10% too narrow."], "caution": "Some of these results are doubtful; see the notes after them.", "structure": {"cell": {"a": 4.014, "b": 8.847, "c": 10.913, "alpha": 110.56, "beta": 94.69, "gamma": 90.06}, "sites": [["Pb", "1a", 0, 0, 0], ["C", "2i", 0.0352, 0.4098, 0.803], ["C", "2i", 0.0889, 0.3062, 0.8722], ["C", "2i", 0.1731, 0.6421, 0.3138], ["C", "2i", 0.243, 0.5303, 0.383], ["C", "2i", 0.2426, 0.8948, 0.2823], ["C", "2i", 0.312, 0.7992, 0.3574], ["N", "2i", 0.0476, 0.8429, 0.1688], ["N", "2i", 0.4836, 0.5612, 0.4743], ["H", "2i", 0.0927, 0.4183, 0.3524], ["H", "2i", 0.1519, 0.5298, 0.8387], ["H", "2i", 0.2478, 0.3424, 0.964], ["H", "2i", 0.3485, 0.0167, 0.3112], ["H", "2i", 0.475, 0.8431, 0.4476], ["Cl", "2i", 0.4677, 0.7859, 0.8453]], "relaxed_in": "r²SCAN+rVV10", "starting_structure": "a measured one from the Crystallography Open Database"}, "values": {"filled_shells": {"Pb 6s": {"electrons_per_atom": 2.0, "centre_eV": -5.67, "lower_mark_eV": -8.1, "upper_mark_eV": -0.1}, "Pb 6p": {"electrons_per_atom": 1.0, "centre_eV": -2.57, "lower_mark_eV": -4.4, "upper_mark_eV": -2.0}, "C 2p": {"electrons_per_atom": 2.7, "centre_eV": -5.28, "lower_mark_eV": -9.8, "upper_mark_eV": -1.6}, "N 2p": {"electrons_per_atom": 3.4, "centre_eV": -4.09, "lower_mark_eV": -9.1, "upper_mark_eV": -0.5}, "H 1s": {"electrons_per_atom": 0.7, "centre_eV": -6.18, "lower_mark_eV": -10.1, "upper_mark_eV": -3.0}, "Cl 3p": {"electrons_per_atom": 5.5, "centre_eV": -1.82, "lower_mark_eV": -3.1, "upper_mark_eV": -0.8}}, "shares_within_0.3_eV_of_the_valence_band_top_percent": {"Cl 3p": 41, "N 2p": 28, "Pb 6s": 17, "C 2p": 4, "H 1s": 3, "the rest": 7}, "shares_within_0.3_eV_of_the_conduction_band_bottom_percent": {"C 2p": 67, "N 2p": 29, "Pb 6p": 1, "Cl 3p": 1, "the rest": 3}, "shares_of_the_highest_filled_state_percent": {"Cl 3p": 47, "N 2p": 22, "Pb 6s": 18, "C 2p": 5, "H 1s": 2, "the rest": 6}, "shares_of_the_lowest_empty_state_percent": {"C 2p": 68, "N 2p": 28, "Pb 6p": 2, "the rest": 2}}, "ground_state": {"method": "r²SCAN+rVV10", "program": "our DFT code", "energy_above_hull_meV_per_atom": 258, "magnetic_order": "none"}, "notes_on_the_results": {"notes": ["What a shell has below the lowest energy that is counted, as in the 2s bands of N, O and F, is left out, so its count can be short. That limit may run through a band here, so the marks and centres of H 1s may depend on it."]}, "run_times": {"this_property": ["Our DFT code, r²SCAN+rVV10 single point with density of states (29 atoms, 63 k-points, 588-point k-mesh for the density of states): 46 s on 16 vCPUs (AMD EPYC)."]}}